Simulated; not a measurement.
{"formula": "Zr2Cu", "space_group": "I4/mmm", "property": "electric field gradients and quadrupole couplings", "method": {"name": "r²SCAN", "program": "dft", "known_error": "In our tests on 74 crystals, 83 quadrupole couplings of various elements lay typically 10% from the measured ones, and within 25% four times in five, though small ones can be far off."}, "notes": ["The gradients are for atoms at rest. Vzz is the tensor's principal value of largest size. A coupling is the size of eQVzz/h, for the isotope's tabulated quadrupole moment Q (Stone, IAEA, INDC(NDS)-0833, 2021)."], "caution": "Some of these results are doubtful; see the notes after them.", "values": {"sites": {"Zr": {"Vzz_1e21_V_per_m2": -0.79, "asymmetry": 0.0, "isotope": "91Zr", "quadrupole_coupling_size_MHz": 3.35, "highest_NQR_line_MHz": 1.01}, "Cu": {"Vzz_1e21_V_per_m2": -3.19, "asymmetry": 0.0, "Vzz_axis": "along c", "isotope": "63Cu", "quadrupole_coupling_size_MHz": 17.0, "highest_NQR_line_MHz": 8.49}}}, "structure": {"cell": {"a": 3.218, "c": 11.192}, "sites": [["Zr", "4e", 0, 0, 0.3463], ["Cu", "2a", 0, 0, 0]], "relaxed_in": "r²SCAN", "starting_structure": "a measured one from the Crystallography Open Database"}, "ground_state": {"method": "r²SCAN", "program": "dft", "energy_above_hull_meV_per_atom": 0, "magnetic_order": "none"}, "notes_on_the_results": {"notes": ["By Löwdin's projections, Cu's d orbitals hold 9.67 electrons, and dxy + dx²−y² − (dxz + dyz)/2 − dz² is −0.02, with z along the axis of Vzz. These counts move charge from anions to cations, so they compare only between sites with like neighbours, and to about 0.03 electron. A positive imbalance makes Vzz more positive, but uneven p orbitals, which aren't counted, often outweigh it.", "At Zr, a coarser mesh of k-points may change the gradient by up to a quarter, or by 0.04 × 10²¹ V/m² where it is small.", "The remaining notes are on the crystal's structure and ground state.", "Learned potentials relaxed some other structures of this formula and put them higher, and DFT didn't calculate them, so one may still be lower."]}, "run_times": {"this_property": ["r²SCAN single point with electric field gradients (3 atoms, 18,000 k-points): 6 s on 16 vCPUs (AMD EPYC).", "r²SCAN single point with electric field gradients (3 atoms, 7,776 k-points): 25 s on 4 vCPUs (Intel Xeon).", "r²SCAN single point (3 atoms, 3,888 k-points): 20 s on 4 vCPUs (Intel Xeon).", "Together these used 4.6 vCPU-minutes."]}}